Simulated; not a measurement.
{"formula": "SrCr6S8", "space_group": "R-3", "property": "orbital make-up of the electronic states", "method": {"name": "r²SCAN, with Löwdin's projections of the states", "program": "our DFT code", "known_error": "In our tests on 61 crystals, our DFT code and VASP agreed within 0.05 eV on a centre and 1 point on a share nine times in ten, but another choice of orbitals often changes a share by 10 to 60% of itself, and typically moves a centre by 0.1 eV, or by 0.3 for an early metal's d and 0.7 for a metal's p."}, "notes": ["Our DFT code projects the states on free atoms' orbitals, made orthogonal by Löwdin's method, and our own script averages over energy, so counts and shares are approximate.", "A shell's centre is the mean energy of the middle 80% of its filled states, over all its element's atoms, and its marks are the means around their 10% and 90% points. Its count includes its share of the bonds, so a formally empty shell has one too.", "Energies are from the Fermi level, and states are counted down to −17 eV. A shell may have gaps between its marks, so its centre is a mean and needn't be a level. Weight in a distant band can pull a mark far out, and the centre too.", "Densities of states are of both spins, and are converged to about 5%, except beside narrow peaks and in dips. Those at the Fermi level are averaged over about 0.1 eV, so beside a steep edge they take in its tail.", "The rest of the states lies in shells that aren't named, such as most elements' outer s, or in no orbital, as between the atoms. Most metals' empty p shells aren't projected on, so their neighbours' counts and shares take in part of that weight.", "The empty d shell of Sr is projected on for the shares, and not for the counts.", "The d shell of Sr is wide enough to take in part of the neighbours' states, so its weight at the Fermi level can be too high.", "The remaining notes are on the crystal's structure and ground state.", "r²SCAN can give a metal moments that are too large, or that the real one lacks, and can choose the wrong order.", "r²SCAN's large moments on Cr made several metals' volumes over 5% too large in our tests.", "r²SCAN puts the magnetic metals Cr, Fe and Co too low in energy beside many of their compounds, so this crystal's energy above the hull may be too high."], "caution": "The crystal's structure or ground state is in some doubt; see the notes after the results.", "values": {"filled_shells": {"Cr 3d": {"electrons_per_atom": 4.8, "centre_eV": -2.72, "lower_mark_eV": -5.8, "upper_mark_eV": -1.1}, "S 3p": {"electrons_per_atom": 4.8, "centre_eV": -4.04, "lower_mark_eV": -5.9, "upper_mark_eV": -1.8}}, "states_at_the_fermi_level_per_eV_per_atom": 0.086, "mean_states_per_eV_per_atom_in_ranges_from_the_fermi_level": {"−1.5 to 0 eV": 0.4, "−0.3 to 0 eV": 0.3, "0 to 0.3 eV": 0.33, "0 to 1.5 eV": 0.43}, "shares_at_the_fermi_level_percent": {"Cr 3d": 72, "S 3p": 20, "Sr 4d": 1, "the rest": 7}, "states_at_the_fermi_level_per_eV_per_atom_of_its_element": {"Sr 4d": 0.013, "Cr 3d": 0.16, "S 3p": 0.032}}, "structure": {"cell": {"a": 9.285, "c": 11.37}, "sites": [["Sr", "3a", 0, 0, 0], ["Cr", "18f", 0.018, 0.1924, 0.3947], ["S", "6c", 0, 0, 0.2558], ["S", "18f", 0.0212, 0.388, 0.2511]], "relaxed_in": "r²SCAN", "starting_structure": "a calculated one from the Alexandria database"}, "ground_state": {"method": "r²SCAN", "program": "our DFT code", "energy_above_hull_meV_per_atom": 29, "magnetic_order": "antiferromagnetic"}, "notes_on_the_results": {"notes": ["Within 1.5 eV of the Fermi level the density of states, per eV and atom and averaged over about 0.1 eV, is highest (0.95) at the lower end of that range. Unaveraged, it is under 0.002, as in a gap or a very light band, from about −0.88 to −0.43 eV.", "The remaining notes are on the crystal's structure and ground state.", "In its magnetic order, a distortion strains the crystal by up to 0.8% and shifts atoms by up to 0.06 Å, which is averaged out in the structure that is given.", "The ground state's bands, in r²SCAN, touch or overlap only slightly, and that functional can close a real gap."]}, "run_times": {"this_property": ["Our DFT code, r²SCAN single point with density of states, 2 runs (30 atoms, 150 k-points, 810-point k-mesh for the density of states, spin-polarised): 6.6 to 7.0 min each on 16 vCPUs (AMD EPYC).", "Of these, the runs added for the analysis of the shells (methods run: r²SCAN) used 1.8 vCPU-hours.", "Of these, the runs added for the analysis of the Fermi level (methods run: r²SCAN) used 1.9 vCPU-hours.", "A calculation may also rest on runs that weren't added for it."]}}